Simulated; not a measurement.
{"conductor": "Rh (fcc)", "boundary": "Σ29 (730)[001] symmetric tilt boundary", "disorientation_deg": 43.6, "series": ["The resistance of grain boundaries in Rh (fcc): symmetric tilt about [001]", "The resistance of the Σ29 (730)[001] symmetric tilt boundary in cubic conductors"], "method": "Landauer transmission at zero bias between two semi-infinite perfect crystals, from plane-wave PAW DFT in our DFT code, in r²SCAN, PBEsol and LAK (the meta-GGA of Lebeda, Aschebrock and Kümmel), all on one structure. The junction's potential comes from a slab of 192 atoms, with about 15 Å or more of each crystal, k-points that span 38 Å or more, a Gaussian smearing of 0.1 eV and no search for lower electronic states. The program then solved that slab again with Fermi–Dirac occupations at 300 K, on k-points that it chose for an error of 1% in the resistance (80 inequivalent ones in r²SCAN, where the table of runs counts the first run's). Each crystal's potential comes from a bulk run of its own. The plane waves fade out smoothly around 450 eV in r²SCAN, 360 eV in PBEsol and 570 eV in LAK. The conductance per area, G, is averaged over the electrons' energies at 300 K, with the atoms at rest, and is summed over 154 inequivalent k-points in r²SCAN, which the program refined. With G₁ and G₂ the perfect crystals' ballistic conductances, the specific resistance is 1/G − (1/G₁ + 1/G₂)/2, a formula that takes the arriving electrons' directions to be randomised. 1 fΩ m² is 10⁻¹⁵ Ω m².", "structure_found_by": "The clean boundary is flat, ordered and at 0 K. 1,185 trials on interatomic potentials, ranked by the learned potential PET-MAD, proposed its forms. r²SCAN relaxed the best in a periodic bicrystal, whose boundaries are about 12 Å apart, and this is the lowest that ended soundly, or the simplest that ties with it. It was then set between two perfect crystals at r²SCAN's lattice, which were held at the offset of that bicrystal's grains, and r²SCAN relaxed the 18 Å between them again, in a slab with about 7 Å or more of each.", "tests": "On 15 ordered grain boundaries in 11 conductors, 25 Å of each crystal in the slab changed the resistance by at most 0.5%. Relaxing a region about 10 Å thicker around each of those boundaries changed its resistance by at most 2%. As a second code, SIESTA with TBtrans repeated 200 of our smaller ordered boundaries in PBEsol, on the same structures and by the same formula. Of those, 95 had a guest, and 183 were drawn at random. It gave no result on 2 more. Our DFT code's whole resistance differed from SIESTA's by a median 1.3%, and by at most 20%.", "lab_check": "This method missed its lab check. As a share of what measured polycrystals show for each boundary crossed, which is itself uncertain by up to twofold, the median resistance of clean coincidence boundaries was about 90% in Al, 20% in Cu and 20% in Ni. Against less certain measurements it was about 50% in Au and 80% in Mo. Aluminium's coherent twin resisted 9 times as much as in its one measurement, in each of two programs. Earlier studies by this method missed too, as real boundaries in bulk metals resisted more than the calculated ones.", "results": {"r²SCAN": {"specific_resistance_fOhm_m2": 0.454, "conductance_per_fOhm_m2": 1.139, "perfect_crystal's_ballistic_conductance_per_fOhm_m2": 2.36, "percent_of_channels_reflected": 51.7, "program's_estimate_of_the_k_sum's_error_in_the_conductance_percent": 0.8}, "PBEsol": {"specific_resistance_fOhm_m2": 0.464, "conductance_per_fOhm_m2": 1.123, "perfect_crystal's_ballistic_conductance_per_fOhm_m2": 2.34, "percent_of_channels_reflected": 52.1, "program's_estimate_of_the_k_sum's_error_in_the_conductance_percent": 0.8}, "LAK": {"specific_resistance_fOhm_m2": 0.443, "conductance_per_fOhm_m2": 1.158, "perfect_crystal's_ballistic_conductance_per_fOhm_m2": 2.38, "percent_of_channels_reflected": 51.3, "program's_estimate_of_the_k_sum's_error_in_the_conductance_percent": 0.8}}, "range_across_methods_as_percent_of_their_mean": 4.7, "resistivity_that_one_such_boundary_across_a_line_every_10_nm_would_add_uOhm_cm": {"r²SCAN": 4.54, "PBEsol": 4.64, "LAK": 4.43}, "copper_calculated_likewise": {"boundary": "Σ29 (730)[001] symmetric tilt boundary", "specific_resistance_fOhm_m2": {"r²SCAN": 0.15, "PBEsol": 0.148, "LAK": 0.154}, "this_boundary's_over_that": {"r²SCAN": 3.0, "PBEsol": 3.1, "LAK": 2.9}}, "the_boundary": {"about": "In r²SCAN, for the clean boundary in the periodic bicrystal. A bond joins atoms within 3.24 Å. An atom is disturbed if its neighbours lie, as a root mean square, over a tenth of the shortest bond from their places in either grain.", "lattice_constants_A": [3.801, 3.801, 3.801], "energy_J_m2": 1.622, "excess_volume_A3_per_A2": 0.36, "repeat's_area_A2": 55.0, "the_boundary's_plane_is": "a glide plane", "disturbed_atoms_per_nm2": 32.7, "net_bonds_missing_per_nm2": 21.8, "shortest_distances_A": {"bicrystal": {"Rh–Rh": 2.34}, "bulk": {"Rh–Rh": 2.69}}}, "its_electrons": {"method": "r²SCAN", "percent_reflected_at_0.15_eV_below_the_Fermi_level_at_it_and_0.15_eV_above": [52, 52, 51], "least_and_most_Bader_charge_e": {"between_the_crystals": {"Rh": [-0.03, 0.02]}, "in_the_lower_crystal": {"Rh": 0.0}}}, "structure": {"repeat_in_the_plane_A": [[3.8006, 0.0, 0.0], [0.0, 14.4723, 0.0]], "lower_crystal": {"fills_the_heights_below_A": 3.176, "vectors_A": [[-3.8006, 0.0, 0.0], [0.0, -14.4723, 0.0], [1.9003, 4.2419, 0.2495]], "atoms_A": [["Rh", 0.0, 1.497, 6.046]]}, "atoms_between_A": [["Rh", 1.9, 12.735, 3.289], ["Rh", 0.0, 2.499, 3.548], ["Rh", 1.9, 6.733, 3.808], ["Rh", 0.0, 10.974, 4.054], ["Rh", 1.9, 0.749, 4.305], ["Rh", 0.0, 4.993, 4.551], ["Rh", 1.9, 9.225, 4.811], ["Rh", 0.0, 13.475, 5.044], ["Rh", 1.9, 3.244, 5.292], ["Rh", 0.0, 7.485, 5.533], ["Rh", 1.9, 11.739, 5.764], ["Rh", 0.0, 1.495, 6.053], ["Rh", 1.9, 5.739, 6.309], ["Rh", 0.0, 9.98, 6.536], ["Rh", 1.9, 14.212, 6.792], ["Rh", 0.0, 3.998, 7.051], ["Rh", 1.9, 8.23, 7.315], ["Rh", 0.0, 12.476, 7.535], ["Rh", 1.9, 2.236, 7.78], ["Rh", 0.0, 6.502, 8.043], ["Rh", 1.9, 10.754, 8.243], ["Rh", 0.0, 0.48, 8.54], ["Rh", 1.9, 4.74, 8.796], ["Rh", 0.0, 8.968, 9.037], ["Rh", 1.9, 13.215, 9.32], ["Rh", 0.0, 3.01, 9.513], ["Rh", 1.9, 7.225, 9.866], ["Rh", 0.0, 11.468, 10.063], ["Rh", 1.9, 1.23, 10.265], ["Rh", 0.0, 5.477, 10.477], ["Rh", 1.9, 9.757, 10.625], ["Rh", 0.0, 13.928, 11.112], ["Rh", 1.9, 3.805, 11.362], ["Rh", 1.9, 12.16, 11.756], ["Rh", 0.0, 7.699, 11.78], ["Rh", 0.0, 1.924, 11.8], ["Rh", 1.9, 9.16, 12.882], ["Rh", 1.9, 0.463, 12.902], ["Rh", 0.0, 4.924, 12.926], ["Rh", 0.0, 11.041, 13.321], ["Rh", 1.9, 6.692, 13.57], ["Rh", 0.0, 2.521, 14.057], ["Rh", 1.9, 12.714, 14.205], ["Rh", 0.0, 8.466, 14.417], ["Rh", 1.9, 4.232, 14.619], ["Rh", 0.0, -0.011, 14.816], ["Rh", 1.9, 10.246, 15.169], ["Rh", 0.0, 5.979, 15.362], ["Rh", 1.9, 1.732, 15.645], ["Rh", 0.0, 11.976, 15.886], ["Rh", 1.9, 7.717, 16.142], ["Rh", 0.0, 3.518, 16.439], ["Rh", 1.9, 13.739, 16.639], ["Rh", 0.0, 9.472, 16.902], ["Rh", 1.9, 5.24, 17.147], ["Rh", 0.0, 0.994, 17.367], ["Rh", 1.9, 11.235, 17.631], ["Rh", 0.0, 6.975, 17.89], ["Rh", 1.9, 2.743, 18.147], ["Rh", 0.0, 12.975, 18.373], ["Rh", 1.9, 8.731, 18.629], ["Rh", 0.0, 4.503, 18.918], ["Rh", 1.9, 0.249, 19.149], ["Rh", 0.0, 10.48, 19.39], ["Rh", 1.9, 6.239, 19.638], ["Rh", 0.0, 1.989, 19.872], ["Rh", 1.9, 12.229, 20.131], ["Rh", 0.0, 7.986, 20.377], ["Rh", 1.9, 3.737, 20.628], ["Rh", 0.0, 13.969, 20.874], ["Rh", 1.9, 9.735, 21.134], ["Rh", 0.0, 5.498, 21.393]], "upper_crystal": {"fills_the_heights_above_A": 21.506, "vectors_A": [[3.8006, 0.0, 0.0], [0.0, 14.4723, 0.0], [-1.9003, -4.2419, 0.2495]], "atoms_A": [["Rh", 0.0, 12.975, 18.387]]}}, "run_times": ["r²SCAN relaxation between two leads, in our DFT code (128 atoms): 13 s on one H200.", "r²SCAN transmission in our DFT code (192 atoms): 534 s on one H200.", "PBEsol transmission in our DFT code (192 atoms): 324 s on one H200.", "LAK transmission in our DFT code (192 atoms): 634 s on one H200."]}